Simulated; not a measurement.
{"formula": "YN", "space_group": "Fm-3m", "property": "point defect", "of": {"defect": "interstitial N"}, "method": {"name": "HSE06 supercell at one k-point, with the atoms held where r²SCAN left them after a search in PBEsol, and corrected for its size", "program": "VASP 6.6.1, with our DFT code for the band gap and the permittivities, and pydefect 0.10.1 for the correction", "known_error": "This sort of defect wasn't checked systematically, but donors' levels deeper than 0.1 eV were 0.3 eV from measured ones on average, and anion vacancies' 0.5 eV."}, "notes": ["Each charge's spin was chosen in PBEsol, at a k-point that splits degenerate levels, so a higher one may be the true one. Only the nearest neighbours are listed, so longer bonds may be left out."], "caution": "Some of these results are doubtful; see the notes after them.", "values": {"host_band_gap_eV": 1.1, "stable_charges": null, "transition_levels": [{"charges": "+1/0", "above_valence_band_eV": null, "below_conduction_band_eV": null}, {"charges": "0/-1", "above_valence_band_eV": 0.77, "below_conduction_band_eV": 0.32}]}, "structure": {"cell": {"a": 4.896}, "sites": [["Y", "4a", 0, 0, 0], ["N", "4b", 0.5, 0.5, 0.5]], "relaxed_in": "r²SCAN", "starting_structure": "a measured one from the Crystallography Open Database"}, "ground_state": {"method": "r²SCAN", "program": "our DFT code", "energy_above_hull_meV_per_atom": 0, "magnetic_order": "none"}, "notes_on_the_results": {"notes": ["Charges from +3 to −3 were calculated, in a supercell of 54 atoms whose images lie 10.4 Å apart. There, at one mean-value k-point, away from Γ, VASP relaxed 20 defect structures with PBEsol, and then, with r²SCAN, the best at each charge that the defect held. A relaxation stops, often at its first step in the second functional, once it is predicted to gain under 4 meV more in the first or 8 meV in the second, and that gain is counted. One that runs out of steps may have up to 50 meV left. The size correction (after Kumagai and Oba) uses a static permittivity of 79.", "VASP then ran HSE06 on five of the defect's structures and on the perfect cell, with the atoms held. Those are the states that were stable in r²SCAN or might become so, and the hybrid hasn't tested any other charge. The valence-band top is the perfect cell's highest level, moved by r²SCAN's step from its k-point to the true top, and the gap of 1.1 eV is HSE06's by our DFT code.", "The study in r²SCAN has these doubts. At a charge of +3, but for the move of the valence-band top to HSE06's, holes are bound hardly more deeply than in the perfect crystal, if at all, and may lie on the host. So that charge isn't counted. A separate search, for the crystal's doping limits, found this defect lower, with a formation energy at the valence-band top of 2.53 eV at a charge of +2. So which charges are stable isn't settled, nor is any level or energy that this undercuts. Whether a charge more positive than +1 is stable isn't known, since that turns on an energy that this method can't give. The hybrid ran only on its structures, so a level beside a charge of +3, +2 and +1 isn't settled here either.", "As the Fermi level rises through the gap, the defect's charge seems to go from +1 to 0, then −1. (+1/0) isn't settled, and came out 0.60 eV above the valence-band top and 0.50 eV below the conduction-band bottom. (0/−1) lies 0.77 eV above the valence-band top and 0.32 eV below the conduction-band bottom.", "Counting from the valence-band top, the study from r²SCAN's energies, in the same gap, has (+3/+1) at 0.18 eV; (+1/0) at 0.64 eV; (0/−1) at 0.87 eV. Not all of that study's levels are settled.", "At a charge of −1, it has 1 N at 1.33 Å. At a charge of 0, with one unpaired electron and 53% of the atoms' spin on two N, it has 1 N at 1.30 Å. At a charge of +1, with two unpaired electrons and 59% of the atoms' spin on two N, it has 1 N at 1.24 Å.", "At a charge of +3, HSE06 leaves a force of 2.0 eV/Å, net of any in the perfect cell, on an atom of a localised state that misses being stable by 0.23 eV, so that state might gain up to some tenths of an eV by relaxing.", "The remaining notes are on the crystal's structure and ground state.", "At its size, the gap in r²SCAN is typically 20 to 40% too narrow, by our tests, and can be under half the real one."]}, "run_times": {"this_property": ["Our DFT code, r²SCAN single point (2 atoms, 7×7×7 k-mesh): 4 s on 4 vCPUs (AMD EPYC).", "Our DFT code, HSE06 single point (2 atoms, 8×8×8 k-mesh): 4 s on 16 vCPUs (AMD EPYC).", "Our DFT code, r²SCAN single point with band energies (2 atoms, 9×9×9 k-mesh, bands at 4 k-points): 7 s on 4 vCPUs (Intel Xeon).", "Our DFT code, r²SCAN DFPT Γ-point phonons, permittivity and Born charges with their ground state (2 atoms, 9×9×9 k-mesh, 15×15×15 k-mesh for the density and further k-points of its own for the field's response): 22 s on 4 vCPUs (Intel Xeon).", "pydefect, finite-size charge corrections, 27 runs: 2 to 3 s each on 4 vCPUs, summing to 58 s.", "Its runs, timed or not, include those on the perfect crystal, and the semilocal search for the defect's structures."]}}